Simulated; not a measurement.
{"formula": "CsTbCdTe3", "space_group": "Cmcm", "property": "phonon spectrum", "method": {"name": "harmonic phonons by finite displacements in r²SCAN+rVV10", "program": "Our DFT code for the forces and phonopy 4.13 for the interpolation, with our own scripts for the force constants and sums", "known_error": "In our tests of r²SCAN on insulators without moments, the highest optical frequency at Γ, without any longitudinal shift, was typically 1.3% from the measured one (91 crystals) and the entropy at 298 K 1.2% (62), with nine in ten within about 6 and 4%, but one soft polar mode was 30% too low."}, "notes": ["The force constants are from frozen waves at 6 distinct wavevectors, on a superlattice that is at least 9 Å across.", "The LO–TO splitting is from Born charges and ε∞ found by perturbation theory in our DFT code with r²SCAN.", "The optical frequencies at Γ are without the shift of the longitudinal modes.", "On a superlattice under 10 Å across the displacements may be off by 5% or more, since it has few of the long waves on which they rest.", "The sums over the modes are given whether or not the crystal survives to each temperature, and leave out anharmonicity and thermal expansion.", "The sums also lack the part of the 4f electrons that are held in the core.", "An instability between the calculated wavevectors could be missed, as could a weak one to a uniform strain.", "The Debye temperature is that of a Debye spectrum with the same mean frequency, and can lie far from the usual one, which rests on the sound waves.", "The dispersion's lines are in the reciprocal axes of the conventional cell, and run from Γ up to the wave that doubles the primitive cell. A point with * is interpolated, which is least sure for the lowest branches, and can make a real mode imaginary. At ζ = 0 the longitudinal modes have their shift for that direction. On a superlattice under 10 Å across, a low mode with * can be off by half or more, as one was in our test of HfVGe.", "Wavevectors q are in the reciprocal axes of the conventional cell. After ≡ comes the shortest equivalent one.", "Our tests of these vibrations against measurement had no crystal with a partly filled 4f shell in the core.", "The values leave out spin–orbit coupling.", "The remaining notes are on the crystal's structure and ground state.", "Tb is calculated as trivalent, with its 4f electrons held in the core, so their moment and levels are left out. Its PAW file is pslibrary's, regenerated with an added f projector that was set by agreement with VASP.", "The gap in r²SCAN+rVV10 is typically 20 to 30% too narrow, by our tests.", "With spin–orbit coupling a gap in r²SCAN+rVV10 is usually too narrow, so it needn't be nearer the real one than the gap without.", "The ground state's values with spin–orbit coupling are our DFT code's without it, plus the changes that VASP finds in r²SCAN, since our DFT code can't add it with our PAW files that hold 4f electrons in the core."], "caution": "The crystal's structure or ground state is in some doubt; see the notes after the results.", "structure": {"cell": {"a": 4.502, "b": 16.719, "c": 11.79}, "sites": [["Cs", "4c", 0, 0.2516, 0.25], ["Tb", "4a", 0, 0, 0], ["Cd", "4c", 0, 0.541, 0.25], ["Te", "4c", 0, 0.9357, 0.25], ["Te", "8f", 0, 0.3748, 0.5459]], "relaxed_in": "r²SCAN+rVV10", "starting_structure": "a measured one from the Crystallography Open Database"}, "values": {"has_imaginary_modes": false, "highest_frequency_cm-1": 173, "optical_frequencies_at_gamma_cm-1": [29, 38, 39, 40, 47, 51, 55, 56, 56, 56, 58, 64, 67, 69, 86, 88, 93, 97, 97, 99, 107, 108, 122, 122, 123, 127, 129, 130, 132, 142, 163, 165, 168], "highest_longitudinal_frequency_at_gamma_cm-1": 173, "frequencies_at_zone_boundary_cm-1": {"q = (1, 0, 0) ≡ (0, 1, 0)": [17, 23, 26, 31, 38, 39, 43, 44, 44, 45, 52, 56, 58, 61, 67, 68, 68, 86, 88, 95, 97, 97, 99, 107, 109, 122, 122, 124, 128, 129, 130, 132, 142, 163, 170, 171], "q = (0, 0, 1/2)": [17, 17, 23, 23, 38, 38, 48, 48, 50, 50, 56, 56, 58, 58, 65, 65, 76, 76, 87, 87, 97, 97, 104, 104, 124, 124, 125, 125, 130, 130, 137, 137, 151, 151, 171, 171], "q = (1, 0, 1/2) ≡ (0, 1, 1/2)": [24, 24, 31, 31, 40, 40, 44, 44, 51, 51, 52, 52, 55, 55, 64, 64, 77, 77, 87, 87, 97, 97, 104, 104, 125, 125, 125, 125, 130, 130, 130, 130, 152, 152, 172, 172], "q = (1/2, 1/2, 0)": [36, 37, 40, 42, 45, 47, 50, 54, 55, 56, 59, 60, 62, 71, 73, 78, 80, 88, 89, 94, 96, 106, 110, 110, 113, 113, 120, 121, 128, 129, 135, 140, 146, 150, 161, 169], "q = (1/2, 1/2, 1/2)": [38, 38, 40, 40, 49, 49, 52, 52, 56, 56, 60, 60, 67, 67, 74, 74, 81, 81, 90, 90, 101, 101, 107, 107, 118, 118, 122, 122, 128, 128, 141, 141, 144, 144, 166, 166]}, "dispersion_cm-1": {"(ζ, 0, 0)": {"ζ = 0": [0, 0, 0, 29, 38, 39, 40, 47, 51, 55, 56, 56, 56, 58, 64, 67, 69, 86, 88, 93, 97, 99, 107, 108, 121, 122, 123, 123, 127, 129, 132, 142, 151, 163, 165, 168], "ζ = 1/2*": [38, 38, 39, 41, 43, 47, 51, 51, 56, 58, 60, 60, 62, 71, 73, 78, 80, 88, 88, 94, 96, 106, 110, 110, 113, 113, 119, 121, 129, 129, 135, 140, 146, 150, 161, 169], "ζ = 1": [17, 23, 26, 31, 38, 39, 43, 44, 44, 45, 52, 56, 58, 61, 67, 68, 68, 86, 88, 95, 97, 97, 99, 107, 109, 122, 122, 124, 128, 129, 130, 132, 142, 163, 170, 171]}, "(0, ζ, 0)": {"ζ = 0": [0, 0, 0, 29, 38, 39, 40, 47, 51, 55, 56, 56, 56, 58, 64, 67, 78, 86, 88, 93, 97, 97, 99, 107, 108, 122, 123, 123, 127, 129, 130, 135, 142, 165, 168, 170], "ζ = 1/2*": [11, 15, 20, 28, 39, 40, 41, 42, 48, 51, 54, 55, 57, 61, 66, 67, 74, 86, 88, 94, 97, 97, 99, 107, 108, 122, 122, 123, 127, 129, 130, 134, 142, 164, 170, 170], "ζ = 1": [17, 23, 26, 31, 38, 39, 43, 44, 44, 45, 52, 56, 58, 61, 67, 68, 68, 86, 88, 95, 97, 97, 99, 107, 109, 122, 122, 124, 128, 129, 130, 132, 142, 163, 170, 171]}, "(0, 0, ζ)": {"ζ = 0": [0, 0, 0, 29, 38, 39, 40, 47, 51, 55, 56, 56, 56, 58, 64, 69, 70, 86, 88, 93, 97, 97, 99, 108, 122, 123, 123, 127, 129, 130, 132, 142, 142, 163, 165, 173], "ζ = 1/4*": [9, 12, 22, 26, 32, 42, 44, 45, 50, 55, 56, 56, 57, 58, 64, 68, 71, 85, 86, 88, 97, 97, 102, 107, 123, 123, 124, 126, 129, 130, 133, 140, 145, 158, 169, 173], "ζ = 1/2": [17, 17, 23, 23, 38, 38, 48, 48, 50, 50, 56, 56, 58, 58, 65, 65, 76, 76, 87, 87, 97, 97, 104, 104, 124, 124, 125, 125, 130, 130, 137, 137, 151, 151, 171, 171]}}, "density_of_states": {"bin_width_cm-1": 10, "percent_of_modes": [0, 1, 3, 6, 10, 13, 8, 6, 5, 7, 7, 4, 13, 4, 6, 1, 5, 1]}, "mean_frequency_cm-1": 89, "mean_frequency_by_element_cm-1": {"Cs": 53, "Tb": 88, "Cd": 100, "Te": 97}, "debye_temperature_of_the_mean_frequency_K": 170, "widest_gap_cm-1": 0, "zero_point_energy_meV_per_atom": 16.5, "vibrational_free_energy_meV_per_atom": {"50 K": 14, "100 K": 5, "200 K": -28, "298 K": -74, "600 K": -258, "1000 K": -563}, "vibrational_entropy_J_per_K_mol_atoms": {"50 K": 10.8, "100 K": 23.7, "200 K": 39.6, "298 K": 49.3, "600 K": 66.6, "1000 K": 79.3}, "isochoric_heat_capacity_J_per_K_mol_atoms": {"50 K": 15.1, "100 K": 21.4, "200 K": 24.0, "298 K": 24.5, "600 K": 24.8, "1000 K": 24.9}, "isochoric_specific_heat_at_298_K_J_per_g_K": 0.187, "mean_on_site_force_constant_N_per_m": {"Cs": 24, "Tb": 85, "Cd": 82, "Te": 82}, "rms_displacement_along_one_axis_at_298_K_Å": {"Cs": 0.161, "Tb": 0.116, "Cd": 0.134, "Te": 0.118}, "rms_displacement_along_one_axis_at_0_K_Å": {"Cs": 0.051, "Tb": 0.039, "Cd": 0.046, "Te": 0.042}, "rms_displacement_by_axis_at_298_K_Å": {"Cs": {"a": 0.149, "b": 0.144, "c": 0.186}, "Tb": {"a": 0.103, "b": 0.135, "c": 0.107}, "Cd": {"a": 0.128, "b": 0.154, "c": 0.118}, "Te": {"a": 0.115, "b": 0.126, "c": 0.115}}}, "ground_state": {"method": "r²SCAN+rVV10", "program": "our DFT code", "energy_above_hull_meV_per_atom": 0, "magnetic_order_without_4f_moments": "none"}, "notes_on_the_results": {"notes": ["The zone's boundary is listed only where a wave doubles the cell. The softest mode there has 53% of its kinetic energy on Te, 30% on Tb and 15% on Cd, and moves the atoms mostly along c.", "The spectrum has no gap wider than 6 cm⁻¹.", "The remaining notes are on the crystal's structure and ground state.", "The ground state's band edges weren't searched for again with spin–orbit coupling, so its gap with that may be too wide."]}, "run_times": {"this_property": ["Our DFT code, r²SCAN+rVV10 single point (12 atoms, 80 k-points): 39 s on 4 vCPUs (AMD EPYC).", "Our DFT code, r²SCAN+rVV10 single point, 55 runs: from 15 s (12 atoms, 80 k-points) to 90 s (24 atoms, 40 k-points) on 16 vCPUs, summing to 38 min.", "Our DFT code, r²SCAN DFPT permittivity and Born charges with their ground state (12 atoms, 48 k-points, 256-point k-mesh for the field's response in a reduced basis): 5.3 min on 16 vCPUs (AMD EPYC).", "phonopy, phonon spectrum and thermal properties from given force constants (12 atoms): 4 s on 4 vCPUs (Intel Xeon).", "phonopy, phonon density of states from given force constants (12 atoms): 2 s on 4 vCPUs (Intel Xeon).", "phonopy, phonon dispersion from given force constants (12 atoms): 2 s on 4 vCPUs (Intel Xeon).", "Together these used 12 vCPU-hours."]}}